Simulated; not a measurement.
{"series": "A molecule breaks one of a surface atom's bonds (the proton's relay: none; the surface: α-cristobalite SiO₂(101) with 4.9 single silanols per nm²; the site: 1; the bond: to H; the atom's end groups: H; the atom's bonds to the solid: 3)", "what_changes": "the etchant", "about": "These values are gathered from the members' own records, and the series may have further members that aren't given here. A pair of members is compared in the methods that have both. The methods disagree on it if two put it in opposite orders, each by more than any stated margin, and it's otherwise too close to tell if one is within that margin. Signs are counted likewise. A percentage is null where the mean size is within the margin. Agreement between methods doesn't show that they're right.", "quantities": [{"quantity": "the barrier from the lowest earlier minimum on the surface to the saddle, in eV", "methods_and_checks": ["Plane-wave PAW DFT on slabs in VASP 6.6.1, with no zero-point terms. A learned potential proposed the structures, r²SCAN+rVV10 converged them, and any other method is a single point on those. Where 17 saddles from the same search were set against experiments, mostly for small molecules on silicon and metals, r²SCAN+rVV10's energy from the gas was off by 0.38 eV on average (70% of their mean size), and too low in 16. Against seven measured activation energies of eliminations from silanes, halodisilanes and germanes in the gas, r²SCAN+rVV10 with zero-point terms was off by 0.18 eV on average (8%), and missed our mark on the changes between like reactions (0.28 eV off, or about 100% of their mean size). On those molecules ωB97M-V (7%) and CCSD(T) (5%) met our marks. The highest step of one atom's removal didn't predict the measured activation energies of eight whole etches of Si and SiO₂, and missed our mark. Three of those, all by halogens or their atoms, had a stage for which no path to a stable product was found, and the other five were off by 0.8 eV on average (about 80%). These checks, and any counts of repeated searches, are from calculations in our DFT code, another code. The quickest 26 of 28 steps that were searched afresh in both codes had the same sort of outcome, though in one a search found only a part of the path. Their r²SCAN+rVV10 barriers and other energies differed by a mean 0.018 eV (under 2%), and by at most 0.05 eV but for two reaction energies (0.13 and 0.28 eV), whose searches probably found different products. The other 2 weren't compared. RPBE has no dispersion term, so can put a state that dispersion binds, as it does a large adsorbed molecule, far too high. The methods' agreement is therefore also counted without it. A value “on a cluster” is a hybrid's on the slab, corrected to the named method on a cluster that is cut from it, and so isn't independent of that hybrid's."], "members": [{"member": "HCl", "r²SCAN+rVV10": 1.71, "CCSD(T) on a cluster": 2.04, "HSE06-D3(BJ)": 1.8, "rev-vdW-DF2": 1.73, "RPBE": 1.92, "ωB97M-V on a cluster": 1.93}, {"member": "HF", "r²SCAN+rVV10": 1.72, "CCSD(T) on a cluster": 2.05, "HSE06-D3(BJ)": 1.87, "rev-vdW-DF2": 1.73, "RPBE": 1.84, "ωB97M-V on a cluster": 1.91}, {"member": "H₂O", "r²SCAN+rVV10": 1.83, "CCSD(T) on a cluster": 2.15, "HSE06-D3(BJ)": 1.96, "rev-vdW-DF2": 1.78, "RPBE": 2.03, "ωB97M-V on a cluster": 2.02}], "agreement": {"margin": 0.03, "all methods but CCSD(T) on a cluster and RPBE and ωB97M-V on a cluster": {"on_each_member's_sign": {"agree": 3, "disagree": 0}, "on_each_pair's_order": {"agree": 2, "disagree": 0, "too_close_to_tell": 1}}, "all methods": {"on_each_member's_sign": {"agree": 3, "disagree": 0}, "on_each_pair's_order": {"agree": 2, "disagree": 1}}, "HSE06-D3(BJ) against r²SCAN+rVV10": {"on_each_member's_sign": {"agree": 3, "disagree": 0}, "on_each_pair's_order": {"agree": 2, "disagree": 0, "too_close_to_tell": 1}, "mean_difference": 0.123, "mean_absolute_difference_as_percent_of_the_mean_size": 7.0, "mean_absolute_difference_in_changes_between_members_as_percent_of_their_mean_size": 50.0}, "rev-vdW-DF2 against r²SCAN+rVV10": {"on_each_member's_sign": {"agree": 3, "disagree": 0}, "on_each_pair's_order": {"agree": 2, "disagree": 0, "too_close_to_tell": 1}, "mean_difference": -0.00667, "mean_absolute_difference_as_percent_of_the_mean_size": 1.5, "mean_absolute_difference_in_changes_between_members_as_percent_of_their_mean_size": 58.3}, "CCSD(T) on a cluster against r²SCAN+rVV10": {"on_each_member's_sign": {"agree": 3, "disagree": 0}, "on_each_pair's_order": {"agree": 2, "disagree": 0, "too_close_to_tell": 1}, "mean_difference": 0.327, "mean_absolute_difference_as_percent_of_the_mean_size": 18.6, "mean_absolute_difference_in_changes_between_members_as_percent_of_their_mean_size": 8.3}, "RPBE against r²SCAN+rVV10": {"on_each_member's_sign": {"agree": 3, "disagree": 0}, "on_each_pair's_order": {"agree": 2, "disagree": 0, "too_close_to_tell": 1}, "mean_difference": 0.177, "mean_absolute_difference_as_percent_of_the_mean_size": 10.1, "mean_absolute_difference_in_changes_between_members_as_percent_of_their_mean_size": 75.0}, "ωB97M-V on a cluster against r²SCAN+rVV10": {"on_each_member's_sign": {"agree": 3, "disagree": 0}, "on_each_pair's_order": {"agree": 2, "disagree": 0, "too_close_to_tell": 1}, "mean_difference": 0.2, "mean_absolute_difference_as_percent_of_the_mean_size": 11.4, "mean_absolute_difference_in_changes_between_members_as_percent_of_their_mean_size": 25.0}}}, {"quantity": "the largest rise on the whole way from the reactants to the products, any desorption included, in eV", "methods_and_checks": ["Plane-wave PAW DFT on slabs in VASP 6.6.1, with no zero-point terms. A learned potential proposed the structures, r²SCAN+rVV10 converged them, and any other method is a single point on those. Where 17 saddles from the same search were set against experiments, mostly for small molecules on silicon and metals, r²SCAN+rVV10's energy from the gas was off by 0.38 eV on average (70% of their mean size), and too low in 16. Against seven measured activation energies of eliminations from silanes, halodisilanes and germanes in the gas, r²SCAN+rVV10 with zero-point terms was off by 0.18 eV on average (8%), and missed our mark on the changes between like reactions (0.28 eV off, or about 100% of their mean size). On those molecules ωB97M-V (7%) and CCSD(T) (5%) met our marks. The highest step of one atom's removal didn't predict the measured activation energies of eight whole etches of Si and SiO₂, and missed our mark. Three of those, all by halogens or their atoms, had a stage for which no path to a stable product was found, and the other five were off by 0.8 eV on average (about 80%). These checks, and any counts of repeated searches, are from calculations in our DFT code, another code. The quickest 26 of 28 steps that were searched afresh in both codes had the same sort of outcome, though in one a search found only a part of the path. Their r²SCAN+rVV10 barriers and other energies differed by a mean 0.018 eV (under 2%), and by at most 0.05 eV but for two reaction energies (0.13 and 0.28 eV), whose searches probably found different products. The other 2 weren't compared. RPBE has no dispersion term, so can put a state that dispersion binds, as it does a large adsorbed molecule, far too high. The methods' agreement is therefore also counted without it. A value “on a cluster” is a hybrid's on the slab, corrected to the named method on a cluster that is cut from it, and so isn't independent of that hybrid's."], "members": [{"member": "HCl", "r²SCAN+rVV10": 1.71, "CCSD(T) on a cluster": 2.04, "HSE06-D3(BJ)": 1.8, "rev-vdW-DF2": 1.73, "RPBE": 1.92, "ωB97M-V on a cluster": 1.93}, {"member": "HF", "r²SCAN+rVV10": 1.72, "CCSD(T) on a cluster": 2.05, "HSE06-D3(BJ)": 1.87, "rev-vdW-DF2": 1.73, "RPBE": 1.84, "ωB97M-V on a cluster": 1.91}, {"member": "H₂O", "r²SCAN+rVV10": 1.83, "CCSD(T) on a cluster": 2.15, "HSE06-D3(BJ)": 1.96, "rev-vdW-DF2": 1.78, "RPBE": 2.03, "ωB97M-V on a cluster": 2.02}], "agreement": {"margin": 0.03, "all methods but CCSD(T) on a cluster and RPBE and ωB97M-V on a cluster": {"on_each_member's_sign": {"agree": 3, "disagree": 0}, "on_each_pair's_order": {"agree": 2, "disagree": 0, "too_close_to_tell": 1}}, "all methods": {"on_each_member's_sign": {"agree": 3, "disagree": 0}, "on_each_pair's_order": {"agree": 2, "disagree": 1}}, "HSE06-D3(BJ) against r²SCAN+rVV10": {"on_each_member's_sign": {"agree": 3, "disagree": 0}, "on_each_pair's_order": {"agree": 2, "disagree": 0, "too_close_to_tell": 1}, "mean_difference": 0.123, "mean_absolute_difference_as_percent_of_the_mean_size": 7.0, "mean_absolute_difference_in_changes_between_members_as_percent_of_their_mean_size": 50.0}, "rev-vdW-DF2 against r²SCAN+rVV10": {"on_each_member's_sign": {"agree": 3, "disagree": 0}, "on_each_pair's_order": {"agree": 2, "disagree": 0, "too_close_to_tell": 1}, "mean_difference": -0.00667, "mean_absolute_difference_as_percent_of_the_mean_size": 1.5, "mean_absolute_difference_in_changes_between_members_as_percent_of_their_mean_size": 58.3}, "CCSD(T) on a cluster against r²SCAN+rVV10": {"on_each_member's_sign": {"agree": 3, "disagree": 0}, "on_each_pair's_order": {"agree": 2, "disagree": 0, "too_close_to_tell": 1}, "mean_difference": 0.327, "mean_absolute_difference_as_percent_of_the_mean_size": 18.6, "mean_absolute_difference_in_changes_between_members_as_percent_of_their_mean_size": 8.3}, "RPBE against r²SCAN+rVV10": {"on_each_member's_sign": {"agree": 3, "disagree": 0}, "on_each_pair's_order": {"agree": 2, "disagree": 0, "too_close_to_tell": 1}, "mean_difference": 0.177, "mean_absolute_difference_as_percent_of_the_mean_size": 10.1, "mean_absolute_difference_in_changes_between_members_as_percent_of_their_mean_size": 75.0}, "ωB97M-V on a cluster against r²SCAN+rVV10": {"on_each_member's_sign": {"agree": 3, "disagree": 0}, "on_each_pair's_order": {"agree": 2, "disagree": 0, "too_close_to_tell": 1}, "mean_difference": 0.2, "mean_absolute_difference_as_percent_of_the_mean_size": 11.4, "mean_absolute_difference_in_changes_between_members_as_percent_of_their_mean_size": 25.0}}}, {"quantity": "the saddle's energy from the gas, in eV", "methods_and_checks": ["Plane-wave PAW DFT on slabs in VASP 6.6.1, with no zero-point terms. A learned potential proposed the structures, r²SCAN+rVV10 converged them, and any other method is a single point on those. Where 17 saddles from the same search were set against experiments, mostly for small molecules on silicon and metals, r²SCAN+rVV10's energy from the gas was off by 0.38 eV on average (70% of their mean size), and too low in 16. Against seven measured activation energies of eliminations from silanes, halodisilanes and germanes in the gas, r²SCAN+rVV10 with zero-point terms was off by 0.18 eV on average (8%), and missed our mark on the changes between like reactions (0.28 eV off, or about 100% of their mean size). On those molecules ωB97M-V (7%) and CCSD(T) (5%) met our marks. The highest step of one atom's removal didn't predict the measured activation energies of eight whole etches of Si and SiO₂, and missed our mark. Three of those, all by halogens or their atoms, had a stage for which no path to a stable product was found, and the other five were off by 0.8 eV on average (about 80%). These checks, and any counts of repeated searches, are from calculations in our DFT code, another code. The quickest 26 of 28 steps that were searched afresh in both codes had the same sort of outcome, though in one a search found only a part of the path. Their r²SCAN+rVV10 barriers and other energies differed by a mean 0.018 eV (under 2%), and by at most 0.05 eV but for two reaction energies (0.13 and 0.28 eV), whose searches probably found different products. The other 2 weren't compared. RPBE has no dispersion term, so can put a state that dispersion binds, as it does a large adsorbed molecule, far too high. The methods' agreement is therefore also counted without it. A value “on a cluster” is a hybrid's on the slab, corrected to the named method on a cluster that is cut from it, and so isn't independent of that hybrid's."], "members": [{"member": "HCl", "r²SCAN+rVV10": 1.22, "CCSD(T) on a cluster": 1.56, "HSE06-D3(BJ)": 1.3, "rev-vdW-DF2": 1.26, "RPBE": 1.75, "ωB97M-V on a cluster": 1.44}, {"member": "HF", "r²SCAN+rVV10": 1.03, "CCSD(T) on a cluster": 1.42, "HSE06-D3(BJ)": 1.23, "rev-vdW-DF2": 1.08, "RPBE": 1.45, "ωB97M-V on a cluster": 1.27}, {"member": "H₂O", "r²SCAN+rVV10": 1.1, "CCSD(T) on a cluster": 1.44, "HSE06-D3(BJ)": 1.24, "rev-vdW-DF2": 1.11, "RPBE": 1.64, "ωB97M-V on a cluster": 1.31}], "agreement": {"margin": 0.03, "all methods but CCSD(T) on a cluster and RPBE and ωB97M-V on a cluster": {"on_each_member's_sign": {"agree": 3, "disagree": 0}, "on_each_pair's_order": {"agree": 2, "disagree": 0, "too_close_to_tell": 1}}, "all methods": {"on_each_member's_sign": {"agree": 3, "disagree": 0}, "on_each_pair's_order": {"agree": 2, "disagree": 0, "too_close_to_tell": 1}}, "HSE06-D3(BJ) against r²SCAN+rVV10": {"on_each_member's_sign": {"agree": 3, "disagree": 0}, "on_each_pair's_order": {"agree": 2, "disagree": 0, "too_close_to_tell": 1}, "mean_difference": 0.14, "mean_absolute_difference_as_percent_of_the_mean_size": 12.5, "mean_absolute_difference_in_changes_between_members_as_percent_of_their_mean_size": 63.2}, "rev-vdW-DF2 against r²SCAN+rVV10": {"on_each_member's_sign": {"agree": 3, "disagree": 0}, "on_each_pair's_order": {"agree": 2, "disagree": 0, "too_close_to_tell": 1}, "mean_difference": 0.0333, "mean_absolute_difference_as_percent_of_the_mean_size": 3.0, "mean_absolute_difference_in_changes_between_members_as_percent_of_their_mean_size": 21.1}, "CCSD(T) on a cluster against r²SCAN+rVV10": {"on_each_member's_sign": {"agree": 3, "disagree": 0}, "on_each_pair's_order": {"agree": 2, "disagree": 0, "too_close_to_tell": 1}, "mean_difference": 0.357, "mean_absolute_difference_as_percent_of_the_mean_size": 31.9, "mean_absolute_difference_in_changes_between_members_as_percent_of_their_mean_size": 26.3}, "RPBE against r²SCAN+rVV10": {"on_each_member's_sign": {"agree": 3, "disagree": 0}, "on_each_pair's_order": {"agree": 3, "disagree": 0}, "mean_difference": 0.497, "mean_absolute_difference_as_percent_of_the_mean_size": 44.5, "mean_absolute_difference_in_changes_between_members_as_percent_of_their_mean_size": 63.2}, "ωB97M-V on a cluster against r²SCAN+rVV10": {"on_each_member's_sign": {"agree": 3, "disagree": 0}, "on_each_pair's_order": {"agree": 3, "disagree": 0}, "mean_difference": 0.223, "mean_absolute_difference_as_percent_of_the_mean_size": 20.0, "mean_absolute_difference_in_changes_between_members_as_percent_of_their_mean_size": 15.8}}}, {"quantity": "the adsorption energy, in eV", "methods_and_checks": ["Plane-wave PAW DFT on slabs in VASP 6.6.1, with no zero-point terms. A learned potential proposed the structures, r²SCAN+rVV10 converged them, and any other method is a single point on those. Where 17 saddles from the same search were set against experiments, mostly for small molecules on silicon and metals, r²SCAN+rVV10's energy from the gas was off by 0.38 eV on average (70% of their mean size), and too low in 16. Against seven measured activation energies of eliminations from silanes, halodisilanes and germanes in the gas, r²SCAN+rVV10 with zero-point terms was off by 0.18 eV on average (8%), and missed our mark on the changes between like reactions (0.28 eV off, or about 100% of their mean size). On those molecules ωB97M-V (7%) and CCSD(T) (5%) met our marks. The highest step of one atom's removal didn't predict the measured activation energies of eight whole etches of Si and SiO₂, and missed our mark. Three of those, all by halogens or their atoms, had a stage for which no path to a stable product was found, and the other five were off by 0.8 eV on average (about 80%). These checks, and any counts of repeated searches, are from calculations in our DFT code, another code. The quickest 26 of 28 steps that were searched afresh in both codes had the same sort of outcome, though in one a search found only a part of the path. Their r²SCAN+rVV10 barriers and other energies differed by a mean 0.018 eV (under 2%), and by at most 0.05 eV but for two reaction energies (0.13 and 0.28 eV), whose searches probably found different products. The other 2 weren't compared. RPBE has no dispersion term, so can put a state that dispersion binds, as it does a large adsorbed molecule, far too high. The methods' agreement is therefore also counted without it. A value “on a cluster” is a hybrid's on the slab, corrected to the named method on a cluster that is cut from it, and so isn't independent of that hybrid's."], "members": [{"member": "HCl", "r²SCAN+rVV10": -0.49, "CCSD(T) on a cluster": -0.48, "HSE06-D3(BJ)": -0.5, "rev-vdW-DF2": -0.47, "RPBE": -0.17, "ωB97M-V on a cluster": -0.48}, {"member": "HF", "r²SCAN+rVV10": -0.69, "CCSD(T) on a cluster": -0.63, "HSE06-D3(BJ)": -0.64, "rev-vdW-DF2": -0.64, "RPBE": -0.39, "ωB97M-V on a cluster": -0.64}, {"member": "H₂O", "r²SCAN+rVV10": -0.73, "CCSD(T) on a cluster": -0.71, "HSE06-D3(BJ)": -0.72, "rev-vdW-DF2": -0.67, "RPBE": -0.39, "ωB97M-V on a cluster": -0.71}], "agreement": {"margin": 0.03, "all methods but CCSD(T) on a cluster and RPBE and ωB97M-V on a cluster": {"on_each_member's_sign": {"agree": 3, "disagree": 0}, "on_each_pair's_order": {"agree": 2, "disagree": 0, "too_close_to_tell": 1}}, "all methods": {"on_each_member's_sign": {"agree": 3, "disagree": 0}, "on_each_pair's_order": {"agree": 2, "disagree": 0, "too_close_to_tell": 1}}, "HSE06-D3(BJ) against r²SCAN+rVV10": {"on_each_member's_sign": {"agree": 3, "disagree": 0}, "on_each_pair's_order": {"agree": 3, "disagree": 0}, "mean_difference": 0.0167, "mean_absolute_difference_as_percent_of_the_mean_size": 3.7, "mean_absolute_difference_in_changes_between_members_as_percent_of_their_mean_size": 25.0}, "rev-vdW-DF2 against r²SCAN+rVV10": {"on_each_member's_sign": {"agree": 3, "disagree": 0}, "on_each_pair's_order": {"agree": 2, "disagree": 0, "too_close_to_tell": 1}, "mean_difference": 0.0433, "mean_absolute_difference_as_percent_of_the_mean_size": 6.8, "mean_absolute_difference_in_changes_between_members_as_percent_of_their_mean_size": 16.7}, "CCSD(T) on a cluster against r²SCAN+rVV10": {"on_each_member's_sign": {"agree": 3, "disagree": 0}, "on_each_pair's_order": {"agree": 3, "disagree": 0}, "mean_difference": 0.03, "mean_absolute_difference_as_percent_of_the_mean_size": 4.7, "mean_absolute_difference_in_changes_between_members_as_percent_of_their_mean_size": 20.8}, "RPBE against r²SCAN+rVV10": {"on_each_member's_sign": {"agree": 3, "disagree": 0}, "on_each_pair's_order": {"agree": 2, "disagree": 0, "too_close_to_tell": 1}, "mean_difference": 0.32, "mean_absolute_difference_as_percent_of_the_mean_size": 50.3, "mean_absolute_difference_in_changes_between_members_as_percent_of_their_mean_size": 16.7}, "ωB97M-V on a cluster against r²SCAN+rVV10": {"on_each_member's_sign": {"agree": 3, "disagree": 0}, "on_each_pair's_order": {"agree": 3, "disagree": 0}, "mean_difference": 0.0267, "mean_absolute_difference_as_percent_of_the_mean_size": 4.2, "mean_absolute_difference_in_changes_between_members_as_percent_of_their_mean_size": 16.7}}}, {"quantity": "the reaction energy, in eV", "methods_and_checks": ["Plane-wave PAW DFT on slabs in VASP 6.6.1, with no zero-point terms. A learned potential proposed the structures, r²SCAN+rVV10 converged them, and any other method is a single point on those. Where 17 saddles from the same search were set against experiments, mostly for small molecules on silicon and metals, r²SCAN+rVV10's energy from the gas was off by 0.38 eV on average (70% of their mean size), and too low in 16. Against seven measured activation energies of eliminations from silanes, halodisilanes and germanes in the gas, r²SCAN+rVV10 with zero-point terms was off by 0.18 eV on average (8%), and missed our mark on the changes between like reactions (0.28 eV off, or about 100% of their mean size). On those molecules ωB97M-V (7%) and CCSD(T) (5%) met our marks. The highest step of one atom's removal didn't predict the measured activation energies of eight whole etches of Si and SiO₂, and missed our mark. Three of those, all by halogens or their atoms, had a stage for which no path to a stable product was found, and the other five were off by 0.8 eV on average (about 80%). These checks, and any counts of repeated searches, are from calculations in our DFT code, another code. The quickest 26 of 28 steps that were searched afresh in both codes had the same sort of outcome, though in one a search found only a part of the path. Their r²SCAN+rVV10 barriers and other energies differed by a mean 0.018 eV (under 2%), and by at most 0.05 eV but for two reaction energies (0.13 and 0.28 eV), whose searches probably found different products. The other 2 weren't compared. RPBE has no dispersion term, so can put a state that dispersion binds, as it does a large adsorbed molecule, far too high. The methods' agreement is therefore also counted without it. A value “on a cluster” is a hybrid's on the slab, corrected to the named method on a cluster that is cut from it, and so isn't independent of that hybrid's."], "members": [{"member": "HCl", "r²SCAN+rVV10": -0.95, "CCSD(T) on a cluster": -0.9, "HSE06-D3(BJ)": -0.89, "rev-vdW-DF2": -0.87, "RPBE": -0.68, "ωB97M-V on a cluster": -0.91}, {"member": "HF", "r²SCAN+rVV10": -1.46, "CCSD(T) on a cluster": -1.41, "HSE06-D3(BJ)": -1.3, "rev-vdW-DF2": -1.31, "RPBE": -1.23, "ωB97M-V on a cluster": -1.38}, {"member": "H₂O", "r²SCAN+rVV10": -1.18, "CCSD(T) on a cluster": -1.1, "HSE06-D3(BJ)": -1.01, "rev-vdW-DF2": -1.08, "RPBE": -0.8, "ωB97M-V on a cluster": -1.09}], "agreement": {"margin": 0.03, "all methods but CCSD(T) on a cluster and RPBE and ωB97M-V on a cluster": {"on_each_member's_sign": {"agree": 3, "disagree": 0}, "on_each_pair's_order": {"agree": 3, "disagree": 0}}, "all methods": {"on_each_member's_sign": {"agree": 3, "disagree": 0}, "on_each_pair's_order": {"agree": 3, "disagree": 0}}, "HSE06-D3(BJ) against r²SCAN+rVV10": {"on_each_member's_sign": {"agree": 3, "disagree": 0}, "on_each_pair's_order": {"agree": 3, "disagree": 0}, "mean_difference": 0.13, "mean_absolute_difference_as_percent_of_the_mean_size": 10.9, "mean_absolute_difference_in_changes_between_members_as_percent_of_their_mean_size": 21.6}, "rev-vdW-DF2 against r²SCAN+rVV10": {"on_each_member's_sign": {"agree": 3, "disagree": 0}, "on_each_pair's_order": {"agree": 3, "disagree": 0}, "mean_difference": 0.11, "mean_absolute_difference_as_percent_of_the_mean_size": 9.2, "mean_absolute_difference_in_changes_between_members_as_percent_of_their_mean_size": 13.7}, "CCSD(T) on a cluster against r²SCAN+rVV10": {"on_each_member's_sign": {"agree": 3, "disagree": 0}, "on_each_pair's_order": {"agree": 3, "disagree": 0}, "mean_difference": 0.06, "mean_absolute_difference_as_percent_of_the_mean_size": 5.0, "mean_absolute_difference_in_changes_between_members_as_percent_of_their_mean_size": 5.9}, "RPBE against r²SCAN+rVV10": {"on_each_member's_sign": {"agree": 3, "disagree": 0}, "on_each_pair's_order": {"agree": 3, "disagree": 0}, "mean_difference": 0.293, "mean_absolute_difference_as_percent_of_the_mean_size": 24.5, "mean_absolute_difference_in_changes_between_members_as_percent_of_their_mean_size": 29.4}, "ωB97M-V on a cluster against r²SCAN+rVV10": {"on_each_member's_sign": {"agree": 3, "disagree": 0}, "on_each_pair's_order": {"agree": 3, "disagree": 0}, "mean_difference": 0.07, "mean_absolute_difference_as_percent_of_the_mean_size": 5.8, "mean_absolute_difference_in_changes_between_members_as_percent_of_their_mean_size": 9.8}}}]}